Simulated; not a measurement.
{"formula": "SrLaCuRuO6", "space_group": "Pc", "property": "magnetic ground state among collinear orders", "method": {"name": "r²SCAN+U (U = 3 eV on Cu)", "program": "dft", "known_error": "It can choose the wrong order, or give one to a crystal that really has none, and on three antiferromagnets of divalent Cu in our tests, r²SCAN with a U made the strongest coupling 1.3 to 1.9 times the measured one. Its competing phases and elements may have used one too. Put on one zero, their energies agreed within 0.13 meV per atom in nine of ten, but about one magnetic run in fifty ended in another state."}, "notes": ["The moments are spins alone, and a site's is that within a sphere whose radius is about 0.4 of its atom's shortest bond. That holds only a third to three quarters of a 4d or 5d ion's spin.", "A label such as O1 counts that element's sites, in the structure's order.", "Where Cu is beyond divalent, the gap and the moments can be false: r²SCAN with a U gave both to LaCuO₃, whose films are paramagnetic metals (Wang et al., arXiv:2504.07369, 2025)."], "caution": "Some of these results are doubtful; see the notes after them.", "structure": {"cell": {"a": 5.672, "b": 5.702, "c": 9.47, "beta": 126.37}, "sites": [["Sr", "2a", 0, 0.2172, 0], ["La", "2a", 0.4914, 0.2923, 0.5004], ["Cu", "2a", 0.7481, 0.2441, 0.251], ["Ru", "2a", 0.2471, 0.247, 0.7492], ["O", "2a", 0.0146, 0.4583, 0.7841], ["O", "2a", 0.0924, 0.0294, 0.291], ["O", "2a", 0.4174, 0.4849, 0.2123], ["O", "2a", 0.4811, 0.0485, 0.7087], ["O", "2a", 0.5624, 0.2682, 1.001], ["O", "2a", 0.9135, 0.2342, 0.4987]], "relaxed_in": "r²SCAN+U (U = 3 eV on Cu)", "starting_structure": "a calculated one from the Materials Project"}, "values": {"magnetic_order": "antiferromagnetic", "kind_of_order_is_decided_in_this_method": true, "net_moment_μB_per_formula_unit": 0.0, "site_moments_μB": {"Cu": [0.7, -0.7], "Ru": [1.54, -1.54], "O1": [0.15, -0.15], "O2": [0.1, -0.1], "O3": [0.11, -0.11], "O4": [0.16, -0.16], "O5": [0.15, -0.15], "O6": [0.04, -0.04]}, "list_of_orders": [{"order": "the ground state's order (spins opposed in half of the Cu–Ru pairs at 3.82 Å, none at 3.98 Å, all at 3.99 Å, all at 4.04 Å and none at 4.06 Å)", "energy_meV_per_magnetic_atom": -15.8}, {"order": "spins opposed in half of the Cu–Ru pairs at 3.82 Å, all at 3.98 Å, none at 3.99 Å, none at 4.04 Å and all at 4.06 Å", "energy_meV_per_magnetic_atom": -14.6}, {"order": "spins opposed in all of the Cu–Ru pairs at 3.82 Å, all at 3.98 Å, all at 3.99 Å, none at 4.04 Å and none at 4.06 Å", "energy_meV_per_magnetic_atom": -14.3}, {"order": "spins opposed in all of the Cu–Ru pairs at 3.82 Å, none at 3.98 Å, none at 3.99 Å, none at 4.04 Å and none at 4.06 Å", "energy_meV_per_magnetic_atom": -13.9}, {"order": "Cu opposed to Ru (spins opposed in all of the Cu–Ru pairs at 3.82 Å, all at 3.98 Å, all at 3.99 Å, all at 4.04 Å and all at 4.06 Å)", "energy_meV_per_magnetic_atom": -4.2}, {"order": "parallel spins", "energy_meV_per_magnetic_atom": 0}]}, "ground_state": {"method": "r²SCAN+U", "program": "dft", "energy_above_hull_meV_per_atom": 0}, "notes_on_the_results": {"notes": ["By their coarse meshes of k-points, the list's energies can be several meV off.", "Spins are opposed in all of the Cu–Ru pairs at 3.80 Å and in none at 3.83 Å. The pairs that O bridges at over 140° are Cu–O–Ru at 3.80 Å (152°), all opposed; Cu–O–Ru at 3.83 Å (157°), all parallel; and Cu–O–Ru at 3.99 Å (154 to 156°) and 4.06 Å (159 to 160°), half opposed.", "This is the lowest state found from 19 collinear starts. The list's distances and energies, per Cu or Ru atom, are from rougher runs with fewer k-points, on the structure relaxed from parallel spins. With the two compared states relaxed and with the full k-points, this state lies 18.2 meV per Cu or Ru atom below parallel spins. The list leaves out further states, from −13.7 up.", "The electrons with a U may settle in several states, and this is the lowest that a search found in this cell.", "The crystal has moments on Ru, which has no U, and in our tests on such compounds the gap in r²SCAN+U was typically a third of HSE06's.", "The ground state leaves out spin–orbit coupling, which is strong on Ru, and can change or remove the moments, and with them the order and any gap."]}}